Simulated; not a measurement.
{"title": "an adsorbed CuCl taking Cl from the terrace, and leaving as CuCl₂, on Cu(100) with 1 Cl on the cell's terrace", "sort": "a metal adatom's uptake of a ligand, and its desorption", "process": "chemical etching, by neutral molecules or atoms in a vacuum, with no ions, light or solvent", "equation": "*CuCl + *Cl → CuCl₂(g)", "notation": "A star marks an atom or group that is bound to the metal, and (g) one molecule in the gas. The adatom is written with every ligand that touches it, whether or not that also touches the terrace.", "surface": "Cu(100), with one Cu adatom as *CuCl, and 1 further Cl on the terrace in each cell (1.0 per nm²). A learned potential relaxed 240 arrangements, and DFT 3 of the lowest that have just those ligands on the adatom, a further Cl near it and a whole terrace. The lowest that kept those ligands and the terrace in DFT is used, and another form may be lower.", "series": [{"series": "A metal's adatom takes a ligand from the terrace and desorbs (the element that it takes: Cl; the atoms of that element that it already has: 1; its other ligands, which are O atoms: 0; the atoms of that element on the cell's terrace: 1)", "what_changes": "the metal and its face", "here": "Cu on Cu(100)"}, {"series": "A metal's adatom takes a ligand from the terrace and desorbs (the metal and its face: Cu on Cu(100); the atoms of that element that it already has: 1; its other ligands, which are O atoms: 0; the atoms of that element on the cell's terrace: 1)", "what_changes": "the element that it takes", "here": "Cl"}, {"series": "A metal's adatom takes a ligand from the terrace and desorbs (the metal and its face: Cu on Cu(100); the element that it takes: Cl; its other ligands, which are O atoms: 0; the atoms of that element on the cell's terrace: 1)", "what_changes": "the atoms of that element that it already has", "here": 1}, {"series": "A metal's adatom takes a ligand from the terrace and desorbs (the metal and its face: Cu on Cu(100); the element that it takes: Cl; the atoms of that element that it already has: 1; its other ligands, which are O atoms: 0)", "what_changes": "the atoms of that element on the cell's terrace", "here": 1}], "method": {"slab": "The slab was cut from the bulk crystal, with 4 atomic layers. The lowest 2 are held at the bulk's places. For this record DFT relaxed all but the 32 held atoms of the slab's 67 (Cu₆₅Cl₂), in a periodic cell of 10.07 by 10.07 Å at 90° (1.01 nm²) that is 20 Å high.", "dft": "Plane-wave PAW DFT, with a cutoff of 510 eV (around which the plane waves fade out), a 4×4 mesh of k-points shifted from Γ by 0.5 and 0.5 of a step, Gaussian smearing of 0.2 eV and a dipole correction. Each gas is one molecule in a box, at the same cutoff. Structures were converged on r²SCAN+rVV10's own forces, to 0.03 eV/Å unless a doubt says otherwise, by our optimiser, in which a learned potential only chooses the next point. Each energy is then a single point with a search for lower electronic states, magnetic ones included. The values in rev-vdW-DF2 and RPBE are such single points on r²SCAN+rVV10's structures, and not those methods' own minima or saddles. RPBE has no dispersion term, so can put a state that dispersion binds, as it does a large adsorbed molecule, far too high.", "search": "Paths were searched with the potential PET-MAD (PET-MAD-S 1.6, learned from r²SCAN without spin), with D3(BJ) added. From 2 choices of reacting atoms it relaxed 104 poses with the bonds half made, tried to climb from 14 of them to saddles, and drove the bonds from 10 other starts, and found 20 paths, repeats included. The choices were of these sorts: with Cl pulled along the terrace; with Cl pulled off the terrace. 5 of the lowest paths were then tried in DFT. The record gives the lowest, preferring those without side reactions. Each saddle has a negative curvature in DFT, and was followed down on both sides. A lower path, or another reaction altogether, may exist. Beside those counts, a second search from 30 new starts, with another learned potential, offered DFT one further path. The path leaves out a move of over 1 Å on the terrace. So a learned potential tried 265 hops, turns and uptakes, in search of a whole route, with any minima that the terrace's symmetry or an exchange of like atoms relates taken as one. DFT sized 5 routes, by a few steps of relaxation at new minima, and across the proposed modes of new saddles. DFT tried and failed to follow 1 route to a sound product.", "zero_point_terms": "They are harmonic, from the vibrations of 9 atoms at and around the reacting bonds, with all the others held.", "warnings": "The optimiser's points go through the program's interface for dynamics, which can warn of a trajectory's energy whenever the search jumps to an unrelated structure. A real change of electronic state at a given structure shows against its single point, and is then listed as a doubt."}, "known_errors": ["This sort of step hasn't been checked against measurements. In a related check of 14 measured bonds of H, O, Cl and I atoms to metals, r²SCAN+rVV10 overbound by a mean 12% (28% in the four with a halogen), where RPBE erred by 5%.", "In 25 such steps whose site and path were searched again, from other seeds and harder, the barrier moved by a mean 0.09 eV (16%). It fell by 0.1 to 0.2 eV in four, and rose by 0.1 to 0.5 eV in six. ", "Energies are electronic ones, extrapolated to no smearing, with no zero-point, thermal or entropy terms and no spin–orbit coupling. They hold for this slab and coverage, and the slab's size wasn't varied for this case.", "The adatom stands for one that a step edge, an ion or earlier etching has supplied, and the cost of making it isn't included. Real metals often etch through a thicker reacted layer, or as dimers and trimers, which weren't calculated."], "doubts": ["The leaving molecule has an open shell, for which semilocal DFT without spin–orbit coupling is less sure. That bears only on the energies to the gas."], "reacting_bonds": {"mechanism_searched": "The adatom binds one more Cl, which may also stay bound to the terrace. The path ends at the adsorbed CuCl₂, if that has a minimum, and the desorption is then given only as an energy.", "bonds_to_form": ["Cu65–Cl67"], "bonds_free_to_break_or_stay": ["Cu51–Cl67", "Cu56–Cl67", "Cu55–Cl67"]}, "outcome": "One saddle was found on the path. The step's largest rise is from the surface before the step to the products apart. The barrier counts from before a move of 2.7 Å to the path's start, whose own saddle wasn't located. At the path's end the new ligand is on 1 terrace atom.", "values": [{"quantity": "barrier", "definition": "The energy of the saddle less that of the surface before the step. The path itself starts 0.17 eV above the latter, and no saddle between those two was converged.", "eV": {"r²SCAN+rVV10": 0.18, "rev-vdW-DF2": 0.16, "RPBE": 0.15}, "agreement": "The slab's 2 methods with dispersion span 0.02 eV, or 11% of r²SCAN+rVV10's value.", "zero_point_term_to_add_eV": {"r²SCAN+rVV10": -0.01}}, {"quantity": "reverse barrier", "definition": "The energy of the saddle less that of the path's end.", "eV": {"r²SCAN+rVV10": 0.13, "rev-vdW-DF2": 0.18, "RPBE": 0.29}, "agreement": "The slab's 2 methods with dispersion span 0.05 eV, or 38% of r²SCAN+rVV10's value.", "zero_point_term_to_add_eV": {"r²SCAN+rVV10": -0.01}}, {"quantity": "largest rise", "definition": "Each method's own largest rise from one state to a later one, between the reactants and the products, among the states that it calculated. In r²SCAN+rVV10 it's from the surface before the step to the products apart.", "eV": {"r²SCAN+rVV10": 3.84, "rev-vdW-DF2": 3.25, "RPBE": 2.21}, "agreement": "The slab's 2 methods with dispersion span 0.59 eV, or 15% of r²SCAN+rVV10's value.", "zero_point_term_to_add_eV": {"r²SCAN+rVV10": -0.01}}, {"quantity": "reaction energy", "definition": "The energy of the products apart less that of the surface before the step. It's negative where the step releases energy. The surface after was relaxed from this path's end, and may not be in its lowest form.", "eV": {"r²SCAN+rVV10": 3.84, "rev-vdW-DF2": 3.22, "RPBE": 2.06}, "agreement": "The slab's 2 methods with dispersion agree on the sign, and span 0.62 eV, or 16% of r²SCAN+rVV10's value. RPBE, without dispersion, has the same sign as r²SCAN+rVV10.", "zero_point_term_to_add_eV": {"r²SCAN+rVV10": -0.01}}, {"quantity": "reaction energy before anything leaves", "definition": "The energy of the path's end less that of the surface before the step. The path's end may not be the adsorbed product's lowest form.", "eV": {"r²SCAN+rVV10": 0.05, "rev-vdW-DF2": -0.02, "RPBE": -0.14}, "agreement": "The slab's 2 methods with dispersion lie on both sides of zero, and span 0.07 eV. RPBE, without dispersion, has the opposite sign to r²SCAN+rVV10.", "zero_point_term_to_add_eV": {"r²SCAN+rVV10": 0.0}}, {"quantity": "desorption energy of what leaves", "definition": "The energy of the products apart less that of the path's end. It includes the surface's relaxation afterwards, and no barrier to it was searched for. The path's end may not be the adsorbed product's lowest form.", "eV": {"r²SCAN+rVV10": 3.79, "rev-vdW-DF2": 3.25, "RPBE": 2.21}, "agreement": "The slab's 2 methods with dispersion agree on the sign, and span 0.54 eV, or 14% of r²SCAN+rVV10's value. RPBE, without dispersion, has the same sign as r²SCAN+rVV10.", "zero_point_term_to_add_eV": {"r²SCAN+rVV10": -0.02}}], "rate_constants": {"about": "log₁₀ of rates in s⁻¹ over one saddle at one site, by harmonic transition-state theory. Each takes its method's energies, and r²SCAN+rVV10's quantum vibrations of the atoms that the zero-point terms cover, with those under 50 cm⁻¹ raised to that. The spread is that of the methods with dispersion. It isn't the whole error, since tunnelling, other paths, anharmonic motion and the other atoms' entropy are left out. None is given where a barrier is too low for the theory, or from a molecule that the method binds by under 3kT. They haven't been checked against measurements, and aren't rates of growth or etching.", "tables": [{"of": "From the surface before the step over the saddle. The products lie above this saddle, so the whole step can be far slower.", "rates": [{"celsius": 25, "log10_per_second": {"r²SCAN+rVV10": 9.6, "rev-vdW-DF2": 10.0, "RPBE": 10.2}, "spread_in_decades": 0.4}, {"celsius": 250, "log10_per_second": {"r²SCAN+rVV10": 11.0, "rev-vdW-DF2": 11.2, "RPBE": 11.3}, "spread_in_decades": 0.2}, {"celsius": 600, "log10_per_second": {"r²SCAN+rVV10": 11.7, "rev-vdW-DF2": 11.8, "RPBE": 11.9}, "spread_in_decades": 0.1}]}, {"of": "Backwards from the path's end over the saddle.", "rates": [{"celsius": 25, "log10_per_second": {"r²SCAN+rVV10": 10.5, "rev-vdW-DF2": 9.6, "RPBE": 7.8}, "spread_in_decades": 0.9}, {"celsius": 250, "log10_per_second": {"r²SCAN+rVV10": 11.4, "rev-vdW-DF2": 11.0, "RPBE": 9.9}, "spread_in_decades": 0.4}, {"celsius": 600, "log10_per_second": {"r²SCAN+rVV10": 12.0, "rev-vdW-DF2": 11.7, "RPBE": 11.0}, "spread_in_decades": 0.3}]}]}, "notes": ["A separate search found no form of the adsorbed product that lies more than 0.05 eV below the path's end in r²SCAN+rVV10.", "rev-vdW-DF2's values are less sure, since the program warned of the leaving gas (fractionally occupied shell)."], "states": {"about": "All of these are r²SCAN+rVV10's, unless a key names another method. An atom's number is its place in the cell, and a bonded neighbour is any atom within about 1.3 times the sum of the covalent radii, which at a saddle can be a mere contact. Energies count from the surface before the step, with any arriving gas far away. An imaginary wavenumber is from DFT's curvature along a direction that the optimiser's model gave, so its size is a lower limit. Atoms' moments are Hirshfeld's. Where a molecule has no bound empty level, its LUMO is a state of its box. A d band's centre is taken from 10 eV below the Fermi level to 5 eV above. The dipole is the whole cell's, and is positive where its positive end is on top.", "in_order": [{"state": "the surface before the step", "is": "a minimum", "energy_eV": 0.0, "lengths_Å": {"Cu65–Cl67": 3.74, "Cu51–Cl67": 2.5, "Cu56–Cl67": 2.41, "Cu55–Cl67": 2.39}, "bonded_neighbours_Å": {"Cu51": "8 Cu at 2.47 to 2.58, Cl67 2.50", "Cu55": "Cl67 2.39, 8 Cu at 2.46 to 2.59", "Cu56": "Cl67 2.41, 8 Cu at 2.46 to 2.59", "Cu65": "Cl66 2.19, Cu64 2.37, Cu61 2.38, Cu52 2.43, Cu49 2.45", "Cl67": "Cu55 2.39, Cu56 2.41, Cu51 2.50, Cu52 2.51"}, "bader_charges_e": {"Cu51": 0.12, "Cu55": 0.14, "Cu56": 0.14, "Cu65": 0.24, "Cl67": -0.56}, "work_function_eV": 4.96, "d_band_centres_from_the_fermi_level_eV": {"Cu51": -2.62, "Cu55": -2.66, "Cu56": -2.65, "Cu65": -2.38}, "dipole_e_Å": -0.18}, {"state": "the path's start", "is": "a minimum", "energy_eV": 0.17, "lengths_Å": {"Cu65–Cl67": 3.03, "Cu51–Cl67": 2.34, "Cu56–Cl67": 2.91, "Cu55–Cl67": 2.34}, "other_bonds_since_the_reactants": "Cu53–Cu65 and Cu56–Cu65 formed, and Cu61–Cu65 and Cu64–Cu65 parted"}, {"state": "the saddle", "is": "a saddle", "energy_eV": 0.18, "lengths_Å": {"Cu65–Cl67": 2.65, "Cu51–Cl67": 2.47, "Cu56–Cl67": 2.69, "Cu55–Cl67": 2.42}, "angles_deg": {"Cu51–Cl67–Cu65": 111, "Cu56–Cl67–Cu65": 53, "Cu55–Cl67–Cu65": 112}, "imaginary_wavenumber_per_cm": 40, "bonded_neighbours_Å": {"Cu51": "Cl67 2.47, 8 Cu at 2.49 to 2.58", "Cu55": "Cl67 2.42, 8 Cu at 2.48 to 2.58", "Cu56": "9 Cu at 2.37 to 2.63", "Cu65": "Cl66 2.19, Cl67 2.65, Cu56 2.37, Cu52 2.43, Cu53 2.44, Cu49 2.46", "Cl67": "Cu55 2.42, Cu51 2.47, Cu65 2.65"}, "bader_charges_e": {"Cu51": 0.13, "Cu55": 0.14, "Cu56": 0.04, "Cu65": 0.34, "Cl67": -0.57}, "work_function_eV": 4.99, "dipole_e_Å": -0.19, "other_bonds_since_the_reactants": "Cu53–Cu65 formed, and Cu61–Cu65 and Cu64–Cu65 parted"}, {"state": "the path's end", "is": "a minimum", "energy_eV": 0.05, "lengths_Å": {"Cu65–Cl67": 2.18, "Cu51–Cl67": 4.29, "Cu56–Cl67": 2.31, "Cu55–Cl67": 3.34}, "bonded_neighbours_Å": {"Cu51": "8 Cu at 2.48 to 2.52", "Cu55": "8 Cu at 2.47 to 2.53", "Cu56": "Cl67 2.31, 9 Cu at 2.50 to 2.56", "Cu65": "Cl67 2.18, Cl66 2.18, Cu56 2.50, Cu49 2.50, Cu52 2.54, Cu53 2.56", "Cl67": "Cu65 2.18, Cu56 2.31"}, "bader_charges_e": {"Cu51": -0.02, "Cu55": 0.03, "Cu56": 0.16, "Cu65": 0.47, "Cl67": -0.56}, "work_function_eV": 5.04, "dipole_e_Å": -0.24, "other_bonds_since_the_reactants": "Cu53–Cu65 and Cu56–Cu65 formed, and Cu52–Cl67, Cu61–Cu65 and Cu64–Cu65 parted"}, {"state": "the surface after the step", "is": "a minimum", "bonded_neighbours_Å": {"Cu51": "8 Cu at 2.49 to 2.52", "Cu55": "8 Cu at 2.49 to 2.52", "Cu56": "8 Cu at 2.49 to 2.52"}, "bader_charges_e": {"Cu51": -0.02, "Cu55": -0.02, "Cu56": -0.02}, "work_function_eV": 4.66, "dipole_e_Å": 0.01}, {"state": "the leaving gas", "is": "a molecule of CuCl₂", "lengths_Å": {"Cu65–Cl67": 2.03}, "bonded_neighbours_Å": {"Cu65": "Cl66 2.03, Cl67 2.03", "Cl67": "Cu65 2.03"}, "bader_charges_e": {"Cu65": 0.87, "Cl67": -0.43}, "moments_muB": {"molecule": -1.0, "Cu65": -0.49, "Cl66": -0.26, "Cl67": -0.26}, "homo_lumo_gap_eV": {"r²SCAN+rVV10": 0.42}}]}, "structures": {"about": "Positions in Å of the reacting groups and the atoms that hold them, with the vacuum along +z. The minima and saddles are r²SCAN+rVV10's. The slab is periodic in its plane, so two bonded atoms may be printed a cell apart.", "the path's start": "Cu49 4.98 5.09 11.42; Cu51 4.98 -0.02 11.39; Cu52 5.02 2.51 11.30; Cu53 7.59 5.03 11.31; Cu55 7.60 -0.03 11.39; Cu56 7.62 2.53 11.32; Cu65 6.35 3.74 12.91; Cl66 4.69 4.90 13.78; Cl67 6.29 0.73 13.18", "the saddle": "Cu49 4.99 5.09 11.44; Cu51 5.01 0.00 11.39; Cu52 4.99 2.51 11.28; Cu53 7.58 5.03 11.32; Cu55 7.59 -0.04 11.38; Cu56 7.62 2.51 11.31; Cu65 6.35 3.68 12.93; Cl66 4.82 5.00 13.79; Cl67 6.36 1.04 13.17", "the path's end": "Cu49 5.01 5.07 11.40; Cu51 5.03 0.01 11.30; Cu52 5.02 2.50 11.31; Cu53 7.57 5.05 11.31; Cu55 7.55 -0.04 11.32; Cu56 7.58 2.49 11.41; Cu65 6.29 3.77 13.12; Cl66 4.79 5.24 13.70; Cl67 7.77 2.28 13.70"}, "run_times": ["search for an adatom's site with the learned potential PET-MAD and D3(BJ), 2 runs (67 atoms): 339 to 493 s each on 16 vCPUs (AMD EPYC).", "r²SCAN+rVV10 relaxation, with the learned potential PET-MAD choosing the steps, 11 runs (64 to 67 atoms): 94 to 368 s each on 16 vCPUs (AMD EPYC, AMD EPYC 9755, Intel Xeon).", "r²SCAN+rVV10 single point, with a search for lower electronic states, 11 runs (64 to 67 atoms): 363 to 1,578 s each on 16 vCPUs (AMD EPYC, Intel Xeon).", "r²SCAN+rVV10 relaxations of a molecule in the DFT code, from several shapes and spins (3 atoms): 491 s on 8 vCPUs (AMD EPYC).", "search for the step's paths with the learned potential PET-MAD and D3(BJ) (67 atoms): 429 s on 16 vCPUs (AMD EPYC).", "starts for a second search with the learned potential PET-MAD and D3(BJ) (67 atoms): 365 s on 8 vCPUs (AMD EPYC).", "searches for saddles and their ends with a learned potential, and not DFT, 6 runs (67 atoms): 16 to 97 s each on one shared H100.", "single points on a second search's paths with the learned potential PET-MAD and D3(BJ) (67 atoms): 40 s on 4 vCPUs (AMD EPYC).", "r²SCAN+rVV10 search for saddles and their ends in the DFT code, with the learned potential PET-MAD choosing the steps, 2 runs (67 atoms): 3,175 to 16,241 s each on 16 vCPUs (Intel Xeon, Intel Xeon 6975P-C).", "r²SCAN+rVV10 relaxation of a molecule in the DFT code, with the learned potential PET-MAD choosing the steps, 3 runs (3 atoms): 196 to 428 s each on 8 vCPUs (AMD EPYC).", "r²SCAN+rVV10 single point of a molecule in the DFT code, with a search for lower electronic states, 2 runs (3 atoms): 117 to 170 s each on 8 vCPUs (AMD EPYC, Intel Xeon).", "rev-vdW-DF2 single point of a molecule in the DFT code, with a search for lower electronic states (3 atoms): 56 s on 8 vCPUs (AMD EPYC).", "RPBE single point of a molecule in the DFT code, with a search for lower electronic states (3 atoms): 54 s on 8 vCPUs (Intel Xeon).", "rev-vdW-DF2 single point, with a search for lower electronic states, 2 runs (67 atoms): 334 to 396 s each on 16 vCPUs (AMD EPYC, Intel Xeon).", "RPBE single point, with a search for lower electronic states, 2 runs (67 atoms): 227 to 294 s each on 16 vCPUs (AMD EPYC, Intel Xeon).", "rev-vdW-DF2 single points on 3 structures in the DFT code, with a search for lower electronic states (67 atoms): 901 s on 16 vCPUs (Intel Xeon).", "RPBE single points on 3 structures in the DFT code, with a search for lower electronic states (67 atoms): 852 s on 16 vCPUs (AMD EPYC).", "r²SCAN+rVV10 force constants by finite differences in the DFT code, 4 runs (64 to 67 atoms): 1,036 to 2,090 s each on 16 vCPUs (AMD EPYC, Intel Xeon).", "r²SCAN+rVV10 force constants by finite differences in the DFT code (3 atoms): 468 s on 8 vCPUs (Intel Xeon).", "relaxations with a learned potential, and not DFT (67 atoms): 1 s on one shared H100.", "r²SCAN+rVV10 rough relaxation of a proposed saddle across its mode in the DFT code, with the learned potential PET-MAD choosing the steps, 9 runs (67 atoms): 132 to 236 s each on 16 vCPUs (AMD EPYC 9755, Intel Xeon 6975P-C, Intel Xeon Platinum 8488C).", "r²SCAN+rVV10 rough relaxation of a proposed minimum in the DFT code, with the learned potential PET-MAD choosing the steps, 5 runs (67 atoms): 155 to 279 s each on 16 vCPUs (AMD EPYC 9755, Intel Xeon 6975P-C)."]}